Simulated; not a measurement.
{"formula": "Ni20Al3B6", "space_group": "Fm-3m", "property": "orbital make-up of the electronic states", "method": {"name": "r²SCAN, with Löwdin's projections of the states", "program": "our DFT code", "known_error": "In our tests on 61 crystals, our DFT code and VASP agreed within 0.05 eV on a centre and 1 point on a share nine times in ten, but another choice of orbitals often changes a share by 10 to 60% of itself, and typically moves a centre by 0.1 eV, or by 0.3 for an early metal's d and 0.7 for a metal's p."}, "notes": ["Our DFT code projects the states on free atoms' orbitals, made orthogonal by Löwdin's method, and our own script averages over energy, so counts and shares are approximate.", "A shell's centre is the mean energy of the middle 80% of its filled states, over all its element's atoms, and its marks are the means around their 10% and 90% points. Its count includes its share of the bonds, so a formally empty shell has one too.", "Energies are from the Fermi level, and states are counted down to −12 eV, or −17 for Al 3p and B 2p. A shell may have gaps between its marks, so its centre is a mean and needn't be a level. Weight in a distant band can pull a mark far out, and the centre too.", "Densities of states are of both spins, and are converged to about 5%, except beside narrow peaks and in dips. Those at the Fermi level are averaged over about 0.1 eV, so beside a steep edge they take in its tail.", "The rest of the states lies in shells that aren't named, such as most elements' outer s, or in no orbital, as between the atoms. Most metals' empty p shells aren't projected on, so their neighbours' counts and shares take in part of that weight."], "structure": {"cell": {"a": 10.381}, "sites": [["Ni", "32f", 0.3825, 0.3825, 0.3825], ["Ni", "48h", 0, 0.1691, 0.1691], ["Al", "4a", 0, 0, 0], ["Al", "8c", 0.25, 0.25, 0.25], ["B", "24e", 0.2741, 0, 0]], "relaxed_in": "r²SCAN", "starting_structure": "a calculated one from the Materials Project"}, "values": {"filled_shells": {"Ni 3d": {"electrons_per_atom": 8.8, "centre_eV": -2.28, "lower_mark_eV": -4.5, "upper_mark_eV": -0.7}, "Al 3p": {"electrons_per_atom": 2.4, "centre_eV": -4.23, "lower_mark_eV": -8.2, "upper_mark_eV": -1.4}, "B 2p": {"electrons_per_atom": 2.8, "centre_eV": -4.9, "lower_mark_eV": -7.2, "upper_mark_eV": -2.3}}, "states_at_the_fermi_level_per_eV_per_atom": 0.44, "mean_states_per_eV_per_atom_in_ranges_from_the_fermi_level": {"−1.5 to 0 eV": 1.39, "−0.3 to 0 eV": 0.31, "0 to 0.3 eV": 0.55, "0 to 1.5 eV": 0.35}, "shares_at_the_fermi_level_percent": {"Ni 3d": 78, "B 2p": 9, "Al 3p": 5, "the rest": 8}, "states_at_the_fermi_level_per_eV_per_atom_of_its_element": {"Ni 3d": 0.5, "Al 3p": 0.21, "B 2p": 0.19}}, "ground_state": {"method": "r²SCAN", "program": "our DFT code", "energy_above_hull_meV_per_atom": 0, "magnetic_order": "none"}, "notes_on_the_results": {"notes": ["Within 1.5 eV of the Fermi level the density of states, per eV and atom and averaged over about 0.1 eV, is highest (2.42) at −0.65 eV. It stays above half of that from −0.83 to −0.43 eV. Within 1.5 eV of the Fermi level it is lowest (0.21) at +1.15 eV."]}, "run_times": {"this_property": ["Our DFT code, r²SCAN single point with density of states (29 atoms, 6×6×6 k-mesh, 11×11×11 k-mesh for the density of states): 39 s on 16 vCPUs (AMD EPYC)."]}}